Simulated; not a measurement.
{"formula": "Zr3Au2Al7", "space_group": "R-3m", "property": "Bader charges", "method": {"name": "r²SCAN, with Bader's analysis of the density", "program": "our DFT code", "known_error": "In our tests on over 100 crystals, our DFT code's and VASP's mean charges of an element differed by 0.01 e in the median, and by about 0.3 e at most, in perchlorates, where our DFT code's match a calculation with all the electrons."}, "notes": ["Sites are numbered by element in the order of the structure's list, and are given only where an element's atoms differ by 0.05 e or more.", "A Bader charge is not an oxidation state: in a salt it's usually smaller, and in an alloy it also counts how the atoms share the space.", "Our own script averages the atoms' charges, and gives any maximum of the density on a bond between two like atoms of a non-metal or metalloid to those atoms.", "Electrons between the atoms, as in an electride, count as an atom's unless the density has a maximum there.", "The values leave out spin–orbit coupling."], "structure": {"cell": {"a": 5.351, "c": 25.277}, "sites": [["Zr", "3a", 0, 0, 0], ["Zr", "6c", 0, 0, 0.1429], ["Au", "6c", 0, 0, 0.3345], ["Al", "3b", 0, 0, 0.5], ["Al", "18h", 0.1634, 0.8366, 0.2484]], "relaxed_in": "r²SCAN", "starting_structure": "a calculated one from the Alexandria database"}, "values": {"mean_charges_e": {"Zr": 1.2, "Au": -2.41, "Al": 0.17}, "charges_of_unlike_sites_e": {"Zr1": 1.5, "Zr2": 1.05, "Al1": -0.15, "Al2": 0.23}, "mean_basin_volumes_Å3": {"Zr": 17.1, "Au": 27.2, "Al": 14.7}}, "ground_state": {"method": "r²SCAN", "program": "our DFT code", "energy_above_hull_meV_per_atom": 81, "magnetic_order": "none"}, "run_times": {"this_property": ["Our DFT code, r²SCAN single point with Bader charges (12 atoms, 500 k-points): 64 s on 4 vCPUs (Intel Xeon)."]}}